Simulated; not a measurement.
{"formula": "V3(PO4)2", "space_group": "P2_1/c", "property": "magnetic ground state among collinear orders", "method": {"name": "r²SCAN+U (U = 1 eV on V)", "program": "dft", "known_error": "On oxides and halides with a U in our tests, it told rightly whether a magnet has a net moment or is an antiferromagnet in 158 of 184, missed measured ordered moments by 0.3 μB on average, and gave an order to 10 of 11 that really have none. Its competing phases and elements may have used one too. Put on one zero, their energies agreed within 0.13 meV per atom in nine of ten, but about one magnetic run in fifty ended in another state."}, "notes": ["The moments are spins alone, and a site's is that within a sphere whose radius is about 0.4 of its atom's shortest bond.", "A label such as V1 counts that element's sites, in the structure's order.", "In our tests on oxides, the gap in r²SCAN with a U missed measured ones by 0.5 eV on average, and was about as often too wide as too narrow."], "caution": "Some of these results are doubtful; see the notes after them.", "values": {"magnetic_order": "antiferromagnetic", "kind_of_order_is_decided_in_this_method": true, "net_moment_μB_per_formula_unit": 0.0, "site_moments_μB": {"V1": [2.3, -2.3], "V2": [2.21, -2.21]}, "list_of_orders": [{"order": "the ground state's order (spins opposed in all of the V2–V2 pairs at 3.20 Å, all of the V1–V2 pairs at 3.21 Å, half at 3.78 Å, half of the V2–V2 pairs at 4.98 Å and none at 5.02 Å)", "energy_meV_per_magnetic_atom": -28}, {"order": "spins opposed in all of the V2–V2 pairs at 3.20 Å, all of the V1–V2 pairs at 3.21 Å, half at 3.78 Å, half of the V2–V2 pairs at 4.98 Å and all at 5.02 Å", "energy_meV_per_magnetic_atom": -28}, {"order": "spins opposed in none of the V2–V2 pairs at 3.20 Å, all of the V1–V2 pairs at 3.21 Å, all at 3.78 Å, half of the V2–V2 pairs at 4.98 Å and all at 5.02 Å", "energy_meV_per_magnetic_atom": -24}, {"order": "parallel spins", "energy_meV_per_magnetic_atom": 0}]}, "structure": {"cell": {"a": 5.327, "b": 8.265, "c": 9.184, "beta": 124.16}, "sites": [["V", "2a", 0, 0, 0], ["V", "4e", 0.0019, 0.1433, 0.6118], ["P", "4e", 0.348, 0.6994, 0.3092], ["O", "4e", 0.2018, 0.5831, 0.1515], ["O", "4e", 0.2069, 0.629, 0.7484], ["O", "4e", 0.2652, 0.6469, 0.4389], ["O", "4e", 0.3085, 0.2036, 0.1012]], "relaxed_in": "r²SCAN+U (U = 1 eV on V)", "starting_structure": "a calculated one from the Materials Project"}, "ground_state": {"method": "r²SCAN+U", "program": "dft", "energy_above_hull_meV_per_atom": 81}, "notes_on_the_results": {"notes": ["By their coarse meshes of k-points, the list's energies can be several meV off.", "Another structure of this formula, one from the Materials Project in space group P2_1/c too but with its atoms arranged differently, lies 57 meV per atom below the crystal.", "Spins are opposed in all of the V1–V2 pairs at 3.12 Å and in all of the V2–V2 pairs at 3.13 Å.", "This is the lowest state found from 21 collinear starts. The list's distances and energies, per V, are from rougher runs with fewer k-points, on the structure relaxed from parallel spins. With the two compared states relaxed and with the full k-points, this state lies 37 meV per V below parallel spins. The list leaves out further states, from −24 up."]}}